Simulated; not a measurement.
{"formula": "Sc5Ge3", "space_group": "P6_3/mcm", "property": "relaxed structure and ground state", "method": {"name": "PBE+D3", "program": "dft", "in_general": "The crystal is relaxed with density functional theory in a plane-wave PAW code, using PBE+D3, with spin. That is PBE, a GGA functional, with the D3(BJ) correction for dispersion forces. DFT starts from a learned potential's guess (PET-MAD or PET-OMat) where that lies near the starting structure, and from the starting structure too where the guess goes far. A few collinear magnetic orders are tried wherever a moment survives, and the relaxation keeps the starting symmetry unless such an order lowers it. All this is at 0 K, for perfectly ordered crystals, without zero-point energy, spin–orbit coupling or a Hubbard U."}, "values": {"volume_Å3_per_atom": 19.48, "density_g_per_cm3": 4.72, "formation_energy_eV_per_atom": -0.913, "band_gap_eV": 0.0, "magnetic_order": "none"}, "structure": {"cell": {"a": 7.875, "c": 5.802}, "sites": [["Sc", "4d", "1/3", "2/3", 0], ["Sc", "6g", 0.2397, 0, 0.25], ["Ge", "6g", 0.6057, 0, 0.25]], "relaxed_in": "PBE+D3", "starting_structure": "a calculated one from the Materials Project", "before_relaxation": {"space_group": "P6_3/mcm", "cell": {"a": 7.943, "c": 5.912}, "sites": [["Sc", "4d", "1/3", "2/3", 0], ["Sc", "6g", 0.2408, 0, 0.25], ["Ge", "6g", 0.6067, 0, 0.25]]}}, "notes_on_the_results": {"notes": ["Relaxed Sc₅Ge₃: space group P6_3/mcm, 16 atoms in the primitive cell, 19.48 Å³ per atom, 4.72 g/cm³", "Neighbours: Sc1 has 6 Ge at 2.82 Å and 8 Sc (2 at 2.90 and 6 at 3.39 Å). Sc2 has 5 Ge (2 at 2.71, 1 at 2.88 and 2 at 3.15 Å) and 10 Sc (2 at 3.27, 4 at 3.39 and 4 at 3.46 Å). Ge has 9 Sc at 2.71 to 3.15 Å. The shortest Ge–Ge distance is 3.34 Å.", "Formation energy: −0.913 eV per atom, from hcp Sc (space group P6_3/mmc) and Ge (space group Fd-3m).", "Magnetism: no moments. No lower state came from starting with parallel or opposed spins.", "Band gap (PBE+D3): none, so it is a metal. The density of states at the Fermi level, averaged over about 0.1 eV, is 0.57 per eV per atom."]}, "run_times": {"this_calculation": ["PBE+D3 single point, 10 runs (16 atoms): from 28 s (150 k-points, light settings) to 84 s (150 k-points, spin-polarised, light settings) on 4 vCPUs (Intel Xeon), summing to 8.7 min.", "PBE+D3 single point, 3 runs (spin-polarised, light settings): from 15 s (16 atoms, 150 k-points) to 32 s (32 atoms, 108 k-points) on 16 vCPUs (AMD EPYC), summing to 74 s.", "PBE+D3 relaxation (16 atoms, 175 k-points, 5 steps): 6 s on 16 vCPUs (AMD EPYC).", "PBE+D3 single point with band energies (16 atoms, 175 k-points, bands at 96 k-points): 9 s on 16 vCPUs (AMD EPYC).", "s-dftd3, D3 dispersion energies at several volumes (16 atoms): 1 s on 4 vCPUs (Intel Xeon).", "Together these used 59 vCPU-minutes."]}}